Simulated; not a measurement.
{"series": "added X (16.5 per nm², or 2 for each (1×1) cell of the unreconstructed face), on bare Mo(211)", "what_changes": "the halogen X", "about": "These values are gathered from the members' own records, and the series may have further members that aren't given here. A pair of members is compared in the methods that have both. The methods disagree on it if two put it in opposite orders, each by more than any stated margin, and it's otherwise too close to tell if one is within that margin. Signs are counted likewise. A percentage is null where the mean size is within the margin. Agreement between methods doesn't show that they're right.", "quantities": [{"quantity": "the mean energy of 1/2 X₂(g) → X(surface), in eV", "methods_and_checks": ["r²SCAN+rVV10, on the lowest structures that a search on learned potentials and DFT's relaxations found. A mean or a change counts from the starting surface. RPBE and rev-vdW-DF2 are single points on the r²SCAN+rVV10 structures and lattice, and of those only rev-vdW-DF2 has dispersion. The cell keeps the untreated lattice, so a modified layer can be strained. Energies have no zero-point, thermal or spin–orbit terms, and none is a barrier. Against measurements, r²SCAN+rVV10 overbound atoms on metals by a mean 12% of their bonds (28% for halogens), where RPBE erred by 5%, and its shifts of levels were off by 38%. Both missed our marks."], "members": [{"member": "F", "note": "The added atoms lie on the surface, and break none of its back bonds. Its own record lists a doubt.", "r²SCAN+rVV10": -4.15, "RPBE": -3.44, "rev-vdW-DF2": -3.85}, {"member": "Cl", "note": "Back bonds broken in the cell: 5. Added atoms that lie beneath a neighbour: 1. Atoms other than H, N, O, S and halogens that lie over 1.2 Å from the starting places that they best match: 1 Mo (up to 4.9 Å; 1 lifted by over 1.5 Å, and at most 4.7). Its own record lists a doubt.", "r²SCAN+rVV10": -2.32, "RPBE": -1.62, "rev-vdW-DF2": -2.1}, {"member": "Br", "note": "Back bonds broken in the cell: 16. Added atoms that lie beneath a neighbour: 4. Atoms other than H, N, O, S and halogens that lie over 1.2 Å from the starting places that they best match: 4 Mo (up to 7.5 Å; 4 lifted by over 1.5 Å, and at most 6.8). New bonds among the surface's own atoms: 2 Mo–Mo. Its own record lists a doubt.", "r²SCAN+rVV10": -1.87, "RPBE": -1.31, "rev-vdW-DF2": -1.67}], "agreement": {"margin": 0.03, "all methods": {"on_each_member's_sign": {"agree": 3, "disagree": 0}, "on_each_pair's_order": {"agree": 3, "disagree": 0}}, "RPBE against r²SCAN+rVV10": {"on_each_member's_sign": {"agree": 3, "disagree": 0}, "on_each_pair's_order": {"agree": 3, "disagree": 0}, "mean_difference": 0.657, "mean_absolute_difference_as_percent_of_the_mean_size": 23.6, "mean_absolute_difference_in_changes_between_members_as_percent_of_their_mean_size": 6.6}, "rev-vdW-DF2 against r²SCAN+rVV10": {"on_each_member's_sign": {"agree": 3, "disagree": 0}, "on_each_pair's_order": {"agree": 3, "disagree": 0}, "mean_difference": 0.24, "mean_absolute_difference_as_percent_of_the_mean_size": 8.6, "mean_absolute_difference_in_changes_between_members_as_percent_of_their_mean_size": 4.4}}}, {"quantity": "the change of the work function, in eV", "methods_and_checks": [{"for": ["F"], "about": "r²SCAN+rVV10, on the lowest structures that a search on learned potentials and DFT's relaxations found. A mean or a change counts from the starting surface. RPBE and rev-vdW-DF2 are single points on the r²SCAN+rVV10 structures and lattice, and of those only rev-vdW-DF2 has dispersion. The cell keeps the untreated lattice, so a modified layer can be strained. Energies have no zero-point, thermal or spin–orbit terms, and none is a barrier. Against measurements, r²SCAN+rVV10 overbound atoms on metals by a mean 12% of their bonds (28% for halogens), where RPBE erred by 5%, and its shifts of levels were off by 38%. Both missed our marks."}, {"for": ["Cl", "Br"], "about": "r²SCAN+rVV10, on the lowest structures that a search on learned potentials and DFT's relaxations found. A mean or a change counts from the starting surface. RPBE and rev-vdW-DF2 are single points on the r²SCAN+rVV10 structures and lattice, and of those only rev-vdW-DF2 has dispersion. The cell keeps the untreated lattice, so a modified layer can be strained. Energies have no zero-point, thermal or spin–orbit terms, and none is a barrier. Against measurements, r²SCAN+rVV10 overbound atoms on metals by a mean 12% of their bonds (28% for halogens), where RPBE erred by 5%, and its shifts of levels were off by 38%. Both missed our marks. A rebuilt layer's shift of levels depends on the structure that its search ended in, which all the methods share. In 76 such layers a second search moved it by a mean 22% (0.24 eV) in r²SCAN+rVV10, and by up to 2 eV, with a change of sign. It moved 78 plain overlayers' shifts by a mean 4%, and seven of those by 0.05 to 0.5 eV."}], "members": [{"member": "F", "note": "Its own record lists a doubt.", "r²SCAN+rVV10": 2.2, "RPBE": 2.07, "rev-vdW-DF2": 2.04}, {"member": "Cl", "note": "Its own record lists a doubt.", "r²SCAN+rVV10": 2.03, "RPBE": 1.82, "rev-vdW-DF2": 1.55}, {"member": "Br", "note": "Its own record lists a doubt.", "r²SCAN+rVV10": 0.86, "RPBE": 0.86, "rev-vdW-DF2": 0.72}], "agreement": {"margin": 0.03, "all methods": {"on_each_member's_sign": {"agree": 3, "disagree": 0}, "on_each_pair's_order": {"agree": 3, "disagree": 0}}, "RPBE against r²SCAN+rVV10": {"on_each_member's_sign": {"agree": 3, "disagree": 0}, "on_each_pair's_order": {"agree": 3, "disagree": 0}, "mean_difference": -0.113, "mean_absolute_difference_as_percent_of_the_mean_size": 6.7, "mean_absolute_difference_in_changes_between_members_as_percent_of_their_mean_size": 15.7}, "rev-vdW-DF2 against r²SCAN+rVV10": {"on_each_member's_sign": {"agree": 3, "disagree": 0}, "on_each_pair's_order": {"agree": 3, "disagree": 0}, "mean_difference": -0.26, "mean_absolute_difference_as_percent_of_the_mean_size": 15.3, "mean_absolute_difference_in_changes_between_members_as_percent_of_their_mean_size": 25.4}}}, {"quantity": "the energy to take off Mo(g), in eV", "methods_and_checks": ["r²SCAN+rVV10. Each value is one local removal from the lowest structure that a search found, with ligands from within 5 Å. What stays behind was only relaxed, so a value is an upper bound, and can jump by several eV between members with the atom that was within reach and how well its hole heals. All the methods share those structures, so their agreement doesn't make such a jump a trend in etching. None has been checked against a measurement. RPBE and rev-vdW-DF2 are single points on the r²SCAN+rVV10 structures and lattice, and of those only rev-vdW-DF2 has dispersion. The cell keeps the untreated lattice, so a modified layer can be strained. Energies have no zero-point, thermal or spin–orbit terms, and none is a barrier."], "members": [{"member": "F", "note": "Bonds cut: 7 Mo–Mo and 1 Mo–F. Its own record lists a doubt.", "r²SCAN+rVV10": 7.47, "RPBE": 6.82, "rev-vdW-DF2": 8.16}, {"member": "Br", "note": "Bonds cut: 2 Mo–Mo and 4 Mo–Br. Its own record lists a doubt.", "r²SCAN+rVV10": 6.65, "RPBE": 6.57, "rev-vdW-DF2": 7.61}], "agreement": {"margin": 0.03, "all methods": {"on_each_member's_sign": {"agree": 2, "disagree": 0}, "on_each_pair's_order": {"agree": 1, "disagree": 0}}, "RPBE against r²SCAN+rVV10": {"on_each_member's_sign": {"agree": 2, "disagree": 0}, "on_each_pair's_order": {"agree": 1, "disagree": 0}, "mean_difference": -0.365, "mean_absolute_difference_as_percent_of_the_mean_size": 5.2, "mean_absolute_difference_in_changes_between_members_as_percent_of_their_mean_size": 69.5}, "rev-vdW-DF2 against r²SCAN+rVV10": {"on_each_member's_sign": {"agree": 2, "disagree": 0}, "on_each_pair's_order": {"agree": 1, "disagree": 0}, "mean_difference": 0.825, "mean_absolute_difference_as_percent_of_the_mean_size": 11.7, "mean_absolute_difference_in_changes_between_members_as_percent_of_their_mean_size": 32.9}}}, {"quantity": "the energy to take off MoX₄(g), in eV", "methods_and_checks": ["r²SCAN+rVV10. Each value is one local removal from the lowest structure that a search found, with ligands from within 5 Å. What stays behind was only relaxed, so a value is an upper bound, and can jump by several eV between members with the atom that was within reach and how well its hole heals. All the methods share those structures, so their agreement doesn't make such a jump a trend in etching. None has been checked against a measurement. RPBE and rev-vdW-DF2 are single points on the r²SCAN+rVV10 structures and lattice, and of those only rev-vdW-DF2 has dispersion. The cell keeps the untreated lattice, so a modified layer can be strained. Energies have no zero-point, thermal or spin–orbit terms, and none is a barrier."], "members": [{"member": "F", "note": "Bonds cut: 5 Mo–Mo and 4 Mo–F. It had 4 of its 4 ligands already. With the rest in its lowest known form it would be 3.50 eV in r²SCAN+rVV10, by a run with a doubt. Its own record lists a doubt.", "r²SCAN+rVV10": 4.38, "RPBE": 1.24, "rev-vdW-DF2": 3.81}, {"member": "Cl", "note": "Bonds cut: 1 Mo–Cl. It had 4 of its 4 ligands already. Its own record lists a doubt.", "r²SCAN+rVV10": 0.75, "RPBE": -0.32, "rev-vdW-DF2": 0.72}, {"member": "Br", "note": "Bonds cut: 6 Mo–Br and 2 Mo–Mo. It had 4 of its 4 ligands, but by the net change it left 1 of those behind, and took 1 from other atoms. Its own record lists a doubt.", "r²SCAN+rVV10": 3.89, "RPBE": 3.06, "rev-vdW-DF2": 4.06}], "agreement": {"margin": 0.03, "all methods": {"on_each_member's_sign": {"agree": 2, "disagree": 1}, "on_each_pair's_order": {"agree": 2, "disagree": 1}}, "RPBE against r²SCAN+rVV10": {"on_each_member's_sign": {"agree": 2, "disagree": 1}, "on_each_pair's_order": {"agree": 2, "disagree": 1}, "mean_difference": -1.68, "mean_absolute_difference_as_percent_of_the_mean_size": 55.9, "mean_absolute_difference_in_changes_between_members_as_percent_of_their_mean_size": 63.6}, "rev-vdW-DF2 against r²SCAN+rVV10": {"on_each_member's_sign": {"agree": 3, "disagree": 0}, "on_each_pair's_order": {"agree": 2, "disagree": 1}, "mean_difference": -0.143, "mean_absolute_difference_as_percent_of_the_mean_size": 8.5, "mean_absolute_difference_in_changes_between_members_as_percent_of_their_mean_size": 20.4}}}, {"quantity": "the energy to take off MoX₅(g), in eV", "methods_and_checks": ["r²SCAN+rVV10. Each value is one local removal from the lowest structure that a search found, with ligands from within 5 Å. What stays behind was only relaxed, so a value is an upper bound, and can jump by several eV between members with the atom that was within reach and how well its hole heals. All the methods share those structures, so their agreement doesn't make such a jump a trend in etching. None has been checked against a measurement. RPBE and rev-vdW-DF2 are single points on the r²SCAN+rVV10 structures and lattice, and of those only rev-vdW-DF2 has dispersion. The cell keeps the untreated lattice, so a modified layer can be strained. Energies have no zero-point, thermal or spin–orbit terms, and none is a barrier."], "members": [{"member": "Cl", "note": "Bonds cut: 1 Mo–Cl. It had 5 of its 5 ligands already. Its own record lists a doubt.", "r²SCAN+rVV10": 1.47, "RPBE": -0.24, "rev-vdW-DF2": 1.19}, {"member": "Br", "note": "Bonds cut: 2 Mo–Mo and 9 Mo–Br. It had 4 of its 5 ligands, but by the net change it left 1 of those behind, and took 2 from other atoms. With the rest in its lowest known form it would be 4.74 eV in r²SCAN+rVV10, by a run with a doubt. Its own record lists a doubt.", "r²SCAN+rVV10": 5.13, "RPBE": 3.87, "rev-vdW-DF2": 4.77}], "agreement": {"margin": 0.03, "all methods": {"on_each_member's_sign": {"agree": 1, "disagree": 1}, "on_each_pair's_order": {"agree": 1, "disagree": 0}}, "RPBE against r²SCAN+rVV10": {"on_each_member's_sign": {"agree": 1, "disagree": 1}, "on_each_pair's_order": {"agree": 1, "disagree": 0}, "mean_difference": -1.48, "mean_absolute_difference_as_percent_of_the_mean_size": 45.0, "mean_absolute_difference_in_changes_between_members_as_percent_of_their_mean_size": 12.3}, "rev-vdW-DF2 against r²SCAN+rVV10": {"on_each_member's_sign": {"agree": 2, "disagree": 0}, "on_each_pair's_order": {"agree": 1, "disagree": 0}, "mean_difference": -0.32, "mean_absolute_difference_as_percent_of_the_mean_size": 9.7, "mean_absolute_difference_in_changes_between_members_as_percent_of_their_mean_size": 2.2}}}]}